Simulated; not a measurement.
{"formula": "Mg2TiRh2", "space_group": "Cmmm", "property": "plasma frequency and Fermi velocity", "method": {"name": "r²SCAN", "program": "The DFT code and BoltzTraP2 26.3.1", "known_error": "In our tests on 28 metals, its plasma frequencies missed the measured ones by 13% in the median and were mostly too high, most of all in the magnets Fe and FeSn, at 1.7 and 2.6 times the measured."}, "notes": ["BoltzTraP2 interpolated the bands from 1036 irreducible k-points. The sums over the Fermi surface are at 300 K, without spin–orbit coupling. The plasma frequency is Drude's, unscreened. All electrons are taken to have one mean free path λ, which isn't calculated. Correlations that make electrons heavier are left out."], "structure": {"cell": {"a": 3.054, "b": 18.507, "c": 3.035}, "sites": [["Mg", "4i", 0, 0.1714, 0], ["Ti", "2a", 0, 0, 0], ["Rh", "4j", 0, 0.4195, 0.5]], "relaxed_in": "r²SCAN", "starting_structure": "a calculated one from the Alexandria database"}, "values": {"plasma_frequency_eV": 3.57, "rms_fermi_velocity_1e5_m_per_s": 5.08, "resistivity_times_mean_free_path_1e-16_ohm_m2": 22.3, "lowest_plasma_frequency_eV": 2.54, "highest_plasma_frequency_eV": 4.94, "resistivity_times_mean_free_path_along_best_axis_1e-16_ohm_m2": 12.1, "resistivity_times_mean_free_path_along_worst_axis_1e-16_ohm_m2": 42.6}, "ground_state": {"method": "r²SCAN", "program": "dft", "energy_above_hull_meV_per_atom": 51, "magnetic_order": "none"}, "notes_on_the_results": {"notes": ["The plasma frequency is 4.94 eV along b, 2.72 along c and 2.54 along a, with a root mean square of 3.57. On their own k-mesh, these sums have 0.32 states per eV and atom at the Fermi level.", "The resistivity times λ is 12.1 × 10⁻¹⁶ Ω m² along b, 35.5 along c and 42.6 along a, with a harmonic mean of 22.3."]}, "run_times": {"this_property": ["r²SCAN single point with band energies, 4 runs (5 atoms, 640 k-points): from 14 s (bands at 160 k-points) to 18 s (bands at 320 k-points) on 4 vCPUs (AMD EPYC), summing to 66 s.", "r²SCAN single point with band energies (5 atoms, 640 k-points, bands at 1,036 k-points): 10 s on 16 vCPUs (AMD EPYC).", "BoltzTraP2, band interpolation and Boltzmann transport, 3 runs (5 atoms, 5 bands): from 5 s (160 irreducible k-points) to 10 s (1,036 irreducible k-points) on 4 vCPUs (AMD EPYC), summing to 23 s.", "Together these used 8.6 vCPU-minutes."]}}